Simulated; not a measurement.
{"formula": "Hf4CN2", "space_group": "C2/m", "property": "electric field gradients and quadrupole couplings", "method": {"name": "r²SCAN", "program": "dft", "known_error": "In our tests on 74 crystals, 83 quadrupole couplings of various elements lay typically 10% from the measured ones, and within 25% four times in five, though small ones can be far off."}, "notes": ["The gradients are for atoms at rest. Vzz is the tensor's principal value of largest size. A coupling is the size of eQVzz/h, for the isotope's tabulated quadrupole moment Q (Stone, IAEA, INDC(NDS)-0833, 2021). A site's number counts its element's sites in the structure's order.", "Spin–orbit coupling is left out, which can move the gradients at and beside Hf. In our tests it moved some heavy elements' by next to nothing, and Bi's in Bi₂Se₃ by over half."], "caution": "Some of these results are doubtful; see the notes after them.", "values": {"sites": {"Hf1": {"Vzz_1e21_V_per_m2": -18.3, "asymmetry": 0.44, "isotope": "177Hf", "quadrupole_coupling_size_MHz": 1489, "highest_NQR_line_MHz": 313}, "Hf2": {"Vzz_1e21_V_per_m2": 19.6, "asymmetry": 0.41, "isotope": "177Hf", "quadrupole_coupling_size_MHz": 1600, "highest_NQR_line_MHz": 337}, "C": {"Vzz_1e21_V_per_m2": 1.05, "asymmetry": 0.78}, "N": {"Vzz_1e21_V_per_m2": -0.68, "asymmetry": 0.43, "Vzz_axis": "at 54° to its shortest bond (to Hf)", "isotope": "14N", "quadrupole_coupling_size_MHz": 0.335, "highest_NQR_line_MHz": 0.287}}}, "structure": {"cell": {"a": 11.953, "b": 3.223, "c": 5.524, "beta": 116.8}, "sites": [["Hf", "4i", 0.1284, 0, 0.4552], ["Hf", "4i", 0.3734, 0, 0.0306], ["C", "2a", 0, 0, 0], ["N", "4i", 0.2609, 0, 0.2636]], "relaxed_in": "r²SCAN", "starting_structure": "a calculated one from the Alexandria database"}, "ground_state": {"method": "r²SCAN", "program": "dft", "energy_above_hull_meV_per_atom": 102, "magnetic_order": "none"}, "notes_on_the_results": {"notes": ["By Löwdin's projections, N's p orbital along the axis of Vzz holds 1.39 electrons, and the two across it 1.40 each on average. These counts move charge from anions to cations, so they compare only between sites with like neighbours, and to about 0.03 electron. In our tests an imbalance of under 0.2 electron followed the gradient poorly.", "At Hf1, Hf2 and C, a coarser mesh of k-points may change the gradient by up to a quarter, or by 0.04 × 10²¹ V/m² where it is small."]}, "run_times": {"this_property": ["r²SCAN single point with electric field gradients, 2 runs (7 atoms): 18 s (1,920 k-points) and 35 s (4,320 k-points) on 16 vCPUs (AMD EPYC).", "r²SCAN single point (7 atoms, 1,024 k-points): 16 s on 16 vCPUs (AMD EPYC).", "Together these used 18 vCPU-minutes."]}}